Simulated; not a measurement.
{"material": "amorphous Hf₀.₈Si₀.₂O₂ on GaN", "family": "amorphous insulators on GaN and silicon carbide", "design": {"channel": "GaN", "host": "Hf", "guest": "Si", "share": 0.2, "nitrogen": 0}, "what": "one periodic stack of amorphous Hf₀.₈Si₀.₂O₂ and GaN(0001), with two interfaces", "formula": "Ga120Hf28H18N120O79Si7", "method": "Quenched from the melt with the learned potential PET-MAD, and partly relaxed in r²SCAN with the channel's inner planes held. The barriers use this stack's line-up, HSE06 edges for the channel, and dielectric-dependent PBE0 edges for the vibrating glass. The channel is two mirrored halves, whose backs are capped with hydrogen and face each other across a gap.", "check_against_measurements": {"summary": "Barriers for holes were compared with 18 photoemission values from three groups, mostly of simple oxides on GaN. A change of insulator within one group's values was 0.63 eV off, against 1.03 eV for predicting no change, but among the metal oxides alone it was hardly better than predicting no change. Barriers for electrons failed the same check (1.6 eV off, no better than no change), and oxynitrides, the interface's own dipole and the other properties are unchecked.", "properties": {"barrier for holes": {"bar": "missed, with an error in a change of 0.63 eV, where 0.5 was allowed and predicting no change gives 1.03", "least_change_taken_as_resolved": "0.65 eV"}}, "failed": {"barrier for electrons": "an error in a change of 1.63 eV, against a bar of 0.50 and 1.60 for predicting no change"}}, "caveats": ["The hybrid's gaps of these glasses can miss those of real films by about 2 eV either way. Silica's is 9.9 eV against a measured 8.9 (Afanas'ev and Stesmans, 2000), and MgO's barriers on GaN are 2.3 eV for holes and 0.1 for electrons, against a measured 1.2 and 2.8 (Supardan and colleagues, 2019)."], "caution": "Some of these results are doubtful; see the notes after them.", "against_photoemission": "This very pair wasn't compared. In the check's HfO₂ on GaN, the barrier for holes is 0.31 eV above the median of 2 series of measurements (whose values span 1.3 eV). This design may miss by another amount.", "quench_ps": 13.8, "barriers_ev": {"electrons": 2.604, "holes": 0.838}, "r2scan_gap_at_one_k_point_ev": 2.388, "largest_force_left_ev_angstrom": 0.056, "structure_from_learned_potential": {"lattice_angstrom": [[9.567, 5.524, 0.0], [-9.567, 5.524, 0.0], [0.0, 0.0, 46.042]], "sites_fractional": [["Ga", 0.9961, 0.501, 0.6018], ["Ga", 0.1623, 0.8375, 0.6092], ["Ga", 0.9935, 0.0014, 0.6085], ["Ga", 0.1633, 0.3308, 0.6095], ["Ga", 0.3275, 0.6655, 0.6073], ["Ga", 0.3302, 0.1678, 0.6082], ["Ga", 0.4916, 0.5052, 0.6083], ["Ga", 0.6632, 0.8362, 0.6111], ["Ga", 0.4963, 0.0018, 0.6119], ["Ga", 0.6624, 0.3329, 0.6074], ["Ga", 0.8333, 0.6701, 0.6107], ["Ga", 0.8257, 0.1651, 0.6106], ["N", 0.1618, 0.6694, 0.5944], ["N", 0.3319, 0.002, 0.5955], ["N", 0.1628, 0.1663, 0.5948], ["N", 0.3247, 0.499, 0.594], ["N", 0.4952, 0.8342, 0.5961], ["N", 0.4964, 0.3381, 0.5952], ["N", 0.6647, 0.6685, 0.5967], ["N", 0.8287, 0.0025, 0.595], ["N", 0.6612, 0.1652, 0.5953], ["N", 0.8292, 0.5009, 0.5948], ["N", 0.9969, 0.8366, 0.5951], ["N", 0.9953, 0.3321, 0.5961], ["Ga", 0.1677, 0.6688, 0.5518], ["Ga", 0.3342, 0.0005, 0.5533], ["Ga", 0.1662, 0.1662, 0.5528], ["Ga", 0.3324, 0.4996, 0.5523], ["Ga", 0.5006, 0.8345, 0.5536], ["Ga", 0.499, 0.3339, 0.5528], ["Ga", 0.6668, 0.6676, 0.5537], ["Ga", 0.8326, 0.0001, 0.5531], ["Ga", 0.6657, 0.1654, 0.5532], ["Ga", 0.8312, 0.5004, 0.552], ["Ga", 0.9997, 0.834, 0.553], ["Ga", 0.9993, 0.331, 0.5526], ["N", 0.0, 0.5, 0.5391], ["N", 0.1667, 0.8333, 0.5391], ["N", 0.0, 0.0, 0.5391], ["N", 0.1667, 0.3333, 0.5391], ["N", 0.3333, 0.6667, 0.5391], ["N", 0.3333, 0.1667, 0.5391], ["N", 0.5, 0.5, 0.5391], ["N", 0.6667, 0.8333, 0.5391], ["N", 0.5, 0.0, 0.5391], ["N", 0.6667, 0.3333, 0.5391], ["N", 0.8333, 0.6667, 0.5391], ["N", 0.8333, 0.1667, 0.5391], ["Ga", 0.0, 0.5, 0.4966], ["Ga", 0.1667, 0.8333, 0.4966], ["Ga", 0.0, 0.0, 0.4966], ["Ga", 0.1667, 0.3333, 0.4966], ["Ga", 0.3333, 0.6667, 0.4966], ["Ga", 0.3333, 0.1667, 0.4966], ["Ga", 0.5, 0.5, 0.4966], ["Ga", 0.6667, 0.8333, 0.4966], ["Ga", 0.5, 0.0, 0.4966], ["Ga", 0.6667, 0.3333, 0.4966], ["Ga", 0.8333, 0.6667, 0.4966], ["Ga", 0.8333, 0.1667, 0.4966], ["N", 0.1667, 0.6667, 0.4827], ["N", 0.3333, 1.0, 0.4827], ["N", 0.1667, 0.1667, 0.4827], ["N", 0.3333, 0.5, 0.4827], ["N", 0.5, 0.8333, 0.4827], ["N", 0.5, 0.3333, 0.4827], ["N", 0.6667, 0.6667, 0.4827], ["N", 0.8333, 1.0, 0.4827], ["N", 0.6667, 0.1667, 0.4827], ["N", 0.8333, 0.5, 0.4827], ["N", 0.0, 0.8333, 0.4827], ["N", 1.0, 0.3333, 0.4827], ["Ga", 0.1667, 0.6667, 0.4402], ["Ga", 0.3333, 1.0, 0.4402], ["Ga", 0.1667, 0.1667, 0.4402], ["Ga", 0.3333, 0.5, 0.4402], ["Ga", 0.5, 0.8333, 0.4402], ["Ga", 0.5, 0.3333, 0.4402], ["Ga", 0.6667, 0.6667, 0.4402], ["Ga", 0.8333, 1.0, 0.4402], ["Ga", 0.6667, 0.1667, 0.4402], ["Ga", 0.8333, 0.5, 0.4402], ["Ga", 0.0, 0.8333, 0.4402], ["Ga", 1.0, 0.3333, 0.4402], ["N", 0.0, 0.5, 0.4263], ["N", 0.1667, 0.8333, 0.4263], ["N", 0.0, 0.0, 0.4263], ["N", 0.1667, 0.3333, 0.4263], ["N", 0.3333, 0.6667, 0.4263], ["N", 0.3333, 0.1667, 0.4263], ["N", 0.5, 0.5, 0.4263], ["N", 0.6667, 0.8333, 0.4263], ["N", 0.5, 0.0, 0.4263], ["N", 0.6667, 0.3333, 0.4263], ["N", 0.8333, 0.6667, 0.4263], ["N", 0.8333, 0.1667, 0.4263], ["Ga", 0.0, 0.5, 0.3838], ["Ga", 0.1667, 0.8333, 0.3838], ["Ga", 0.0, 0.0, 0.3838], ["Ga", 0.1667, 0.3333, 0.3838], ["Ga", 0.3333, 0.6667, 0.3838], ["Ga", 0.3333, 0.1667, 0.3838], ["Ga", 0.5, 0.5, 0.3838], ["Ga", 0.6667, 0.8333, 0.3838], ["Ga", 0.5, 0.0, 0.3838], ["Ga", 0.6667, 0.3333, 0.3838], ["Ga", 0.8333, 0.6667, 0.3838], ["Ga", 0.8333, 0.1667, 0.3838], ["N", 0.1667, 0.6667, 0.3699], ["N", 0.3333, 1.0, 0.3699], ["N", 0.1667, 0.1667, 0.3699], ["N", 0.3333, 0.5, 0.3699], ["N", 0.5, 0.8333, 0.3699], ["N", 0.5, 0.3333, 0.3699], ["N", 0.6667, 0.6667, 0.3699], ["N", 0.8333, 1.0, 0.3699], ["N", 0.6667, 0.1667, 0.3699], ["N", 0.8333, 0.5, 0.3699], ["N", 0.0, 0.8333, 0.3699], ["N", 1.0, 0.3333, 0.3699], ["H", 0.3333, 1.0, 0.3477], ["H", 0.1667, 0.1667, 0.3477], ["H", 0.3333, 0.5, 0.3477], ["H", 0.5, 0.8333, 0.3477], ["H", 0.6667, 0.6667, 0.3477], ["H", 0.6667, 0.1667, 0.3477], ["H", 0.8333, 0.5, 0.3477], ["H", 0.0, 0.8333, 0.3477], ["H", 1.0, 0.3333, 0.3477], ["Ga", 0.0012, 0.5001, 0.0007], ["Ga", 0.1662, 0.836, 0.0026], ["Ga", 0.0108, 0.0233, 0.0003], ["Ga", 0.1698, 0.3213, 0.0015], ["Ga", 0.3386, 0.663, 0.0037], ["Ga", 0.3409, 0.1594, 0.9967], ["Ga", 0.5075, 0.4966, 0.9991], ["Ga", 0.678, 0.8346, 0.9995], ["Ga", 0.5044, 0.9996, 0.0009], ["Ga", 0.6716, 0.3356, 0.0015], ["Ga", 0.8388, 0.6702, 0.9997], ["Ga", 0.8328, 0.1675, 0.9987], ["N", 0.1711, 0.6664, 0.0137], ["N", 0.338, 0.9965, 0.0147], ["N", 0.1842, 0.166, 0.0159], ["N", 0.3371, 0.4949, 0.013], ["N", 0.5065, 0.8316, 0.013], ["N", 0.5003, 0.3268, 0.0138], ["N", 0.6709, 0.6668, 0.014], ["N", 0.8378, 0.0064, 0.0137], ["N", 0.6697, 0.1663, 0.0145], ["N", 0.8386, 0.5032, 0.0149], ["N", 0.0001, 0.8436, 0.0132], ["N", 0.004, 0.3337, 0.0132], ["Ga", 0.1666, 0.6663, 0.0569], ["Ga", 0.3343, 0.0012, 0.0565], ["Ga", 0.1693, 0.1656, 0.0572], ["Ga", 0.3343, 0.4983, 0.0565], ["Ga", 0.502, 0.8344, 0.0565], ["Ga", 0.4989, 0.3313, 0.0559], ["Ga", 0.6673, 0.6664, 0.0561], ["Ga", 0.8341, 0.0011, 0.0563], ["Ga", 0.6676, 0.167, 0.0566], ["Ga", 0.8336, 0.5004, 0.0568], ["Ga", 0.9989, 0.8347, 0.0561], ["Ga", 0.9999, 0.3331, 0.056], ["N", 0.0, 0.5, 0.0703], ["N", 0.1667, 0.8333, 0.0703], ["N", 0.0, 0.0, 0.0703], ["N", 0.1667, 0.3333, 0.0703], ["N", 0.3333, 0.6667, 0.0703], ["N", 0.3333, 0.1667, 0.0703], ["N", 0.5, 0.5, 0.0703], ["N", 0.6667, 0.8333, 0.0703], ["N", 0.5, 0.0, 0.0703], ["N", 0.6667, 0.3333, 0.0703], ["N", 0.8333, 0.6667, 0.0703], ["N", 0.8333, 0.1667, 0.0703], ["Ga", 0.0, 0.5, 0.1128], ["Ga", 0.1667, 0.8333, 0.1128], ["Ga", 0.0, 0.0, 0.1128], ["Ga", 0.1667, 0.3333, 0.1128], ["Ga", 0.3333, 0.6667, 0.1128], ["Ga", 0.3333, 0.1667, 0.1128], ["Ga", 0.5, 0.5, 0.1128], ["Ga", 0.6667, 0.8333, 0.1128], ["Ga", 0.5, 0.0, 0.1128], ["Ga", 0.6667, 0.3333, 0.1128], ["Ga", 0.8333, 0.6667, 0.1128], ["Ga", 0.8333, 0.1667, 0.1128], ["N", 0.1667, 0.6667, 0.1267], ["N", 0.3333, 1.0, 0.1267], ["N", 0.1667, 0.1667, 0.1267], ["N", 0.3333, 0.5, 0.1267], ["N", 0.5, 0.8333, 0.1267], ["N", 0.5, 0.3333, 0.1267], ["N", 0.6667, 0.6667, 0.1267], ["N", 0.8333, 1.0, 0.1267], ["N", 0.6667, 0.1667, 0.1267], ["N", 0.8333, 0.5, 0.1267], ["N", 0.0, 0.8333, 0.1267], ["N", 1.0, 0.3333, 0.1267], ["Ga", 0.1667, 0.6667, 0.1692], ["Ga", 0.3333, 1.0, 0.1692], ["Ga", 0.1667, 0.1667, 0.1692], ["Ga", 0.3333, 0.5, 0.1692], ["Ga", 0.5, 0.8333, 0.1692], ["Ga", 0.5, 0.3333, 0.1692], ["Ga", 0.6667, 0.6667, 0.1692], ["Ga", 0.8333, 1.0, 0.1692], ["Ga", 0.6667, 0.1667, 0.1692], ["Ga", 0.8333, 0.5, 0.1692], ["Ga", 0.0, 0.8333, 0.1692], ["Ga", 1.0, 0.3333, 0.1692], ["N", 0.0, 0.5, 0.1831], ["N", 0.1667, 0.8333, 0.1831], ["N", 0.0, 0.0, 0.1831], ["N", 0.1667, 0.3333, 0.1831], ["N", 0.3333, 0.6667, 0.1831], ["N", 0.3333, 0.1667, 0.1831], ["N", 0.5, 0.5, 0.1831], ["N", 0.6667, 0.8333, 0.1831], ["N", 0.5, 0.0, 0.1831], ["N", 0.6667, 0.3333, 0.1831], ["N", 0.8333, 0.6667, 0.1831], ["N", 0.8333, 0.1667, 0.1831], ["Ga", 0.0, 0.5, 0.2256], ["Ga", 0.1667, 0.8333, 0.2256], ["Ga", 0.0, 0.0, 0.2256], ["Ga", 0.1667, 0.3333, 0.2256], ["Ga", 0.3333, 0.6667, 0.2256], ["Ga", 0.3333, 0.1667, 0.2256], ["Ga", 0.5, 0.5, 0.2256], ["Ga", 0.6667, 0.8333, 0.2256], ["Ga", 0.5, 0.0, 0.2256], ["Ga", 0.6667, 0.3333, 0.2256], ["Ga", 0.8333, 0.6667, 0.2256], ["Ga", 0.8333, 0.1667, 0.2256], ["N", 0.1667, 0.6667, 0.2395], ["N", 0.3333, 1.0, 0.2395], ["N", 0.1667, 0.1667, 0.2395], ["N", 0.3333, 0.5, 0.2395], ["N", 0.5, 0.8333, 0.2395], ["N", 0.5, 0.3333, 0.2395], ["N", 0.6667, 0.6667, 0.2395], ["N", 0.8333, 1.0, 0.2395], ["N", 0.6667, 0.1667, 0.2395], ["N", 0.8333, 0.5, 0.2395], ["N", 0.0, 0.8333, 0.2395], ["N", 1.0, 0.3333, 0.2395], ["H", 0.3333, 1.0, 0.2617], ["H", 0.1667, 0.1667, 0.2617], ["H", 0.3333, 0.5, 0.2617], ["H", 0.5, 0.8333, 0.2617], ["H", 0.6667, 0.6667, 0.2617], ["H", 0.6667, 0.1667, 0.2617], ["H", 0.8333, 0.5, 0.2617], ["H", 0.0, 0.8333, 0.2617], ["H", 1.0, 0.3333, 0.2617], ["O", 0.5076, 0.0099, 0.9606], ["O", 0.5496, 0.26, 0.6983], ["Si", 0.3469, 0.3191, 0.7353], ["Hf", 0.005, 0.5168, 0.7196], ["O", 0.5989, 0.7805, 0.72], ["O", 0.9679, 0.7354, 0.8617], ["Hf", 0.6995, 0.3647, 0.7979], ["O", 0.1258, 0.6871, 0.6928], ["Hf", 0.5949, 0.9816, 0.8754], ["Hf", 0.282, 0.4882, 0.6749], ["Hf", 0.316, 0.9495, 0.9367], ["O", 0.066, 0.1905, 0.9702], ["Si", 0.6863, 0.7012, 0.713], ["O", 0.6146, 0.5461, 0.6953], ["O", 0.2809, 0.1997, 0.8097], ["O", 0.4765, 0.7102, 0.9516], ["O", 0.8672, 0.5511, 0.9106], ["O", 0.3825, 0.5351, 0.8431], ["O", 0.4908, 0.7917, 0.8579], ["O", 0.868, 0.6392, 0.803], ["O", 0.0021, 0.4889, 0.9598], ["Hf", 0.6892, 0.5016, 0.9351], ["O", 0.1787, 0.6928, 0.8676], ["O", 0.226, 0.9485, 0.7884], ["Hf", 0.3193, 0.8136, 0.6726], ["Hf", 0.1041, 0.0552, 0.7852], ["Hf", 0.0295, 0.3659, 0.7982], ["O", 0.2276, 0.9508, 0.8548], ["O", 0.3271, 0.322, 0.6969], ["O", 0.8383, 0.3024, 0.8025], ["O", 0.0557, 0.3315, 0.84], ["O", 0.134, 0.9636, 0.6929], ["O", 0.6332, 0.8672, 0.907], ["Hf", 0.6821, 0.4364, 0.7233], ["Hf", 0.0854, 0.2787, 0.735], ["Hf", 0.9963, 0.7681, 0.6812], ["O", 0.3329, 0.1894, 0.6486], ["O", 0.1741, 0.8362, 0.6485], ["O", 0.1772, 0.5843, 0.8026], ["Hf", 0.8168, 0.9945, 0.6769], ["O", 0.7224, 0.0663, 0.7017], ["Hf", 0.6718, 0.1819, 0.6792], ["O", 0.3743, 0.5857, 0.9021], ["O", 0.2524, 0.7105, 0.9323], ["O", 0.0734, 0.6728, 0.7544], ["O", 0.0405, 0.3135, 0.9056], ["O", 0.5294, 0.1889, 0.797], ["O", 0.874, 0.6709, 0.6484], ["Si", 0.3287, 0.6171, 0.9333], ["O", 0.5953, 0.4747, 0.8089], ["O", 0.8073, 0.1616, 0.6504], ["O", 0.0429, 0.2074, 0.778], ["Hf", 0.5453, 0.6564, 0.8774], ["O", 0.2987, 0.6461, 0.6471], ["O", 0.4426, 0.9138, 0.707], ["O", 0.7489, 0.7836, 0.8523], ["O", 0.1628, 0.3225, 0.6493], ["O", 0.0088, 0.1393, 0.701], ["Si", 0.6317, 0.7777, 0.9356], ["O", 0.0173, 0.4006, 0.7527], ["Hf", 0.0323, 0.3246, 0.9465], ["O", 0.7393, 0.8577, 0.9613], ["O", 0.6009, 0.3132, 0.9121], ["O", 0.8255, 0.8195, 0.6959], ["O", 0.2877, 0.4236, 0.7426], ["Si", 0.129, 0.81, 0.872], ["Hf", 0.4224, 0.3831, 0.8302], ["O", 0.7106, 0.6443, 0.7438], ["O", 0.8134, 0.3654, 0.7026], ["O", 0.1485, 0.8278, 0.9634], ["O", 0.5455, 0.4914, 0.9617], ["Hf", 0.6494, 0.1761, 0.9353], ["Si", 0.8663, 0.9512, 0.8465], ["O", 0.99, 0.018, 0.6487], ["O", 0.8591, 0.6453, 0.9606], ["O", 0.9737, 0.0499, 0.8721], ["O", 0.9818, 0.8944, 0.7601], ["Hf", 0.3655, 0.0594, 0.823], ["O", 0.3931, 0.7728, 0.7548], ["O", 0.683, 0.3359, 0.9617], ["O", 0.4532, 0.4957, 0.6482], ["O", 0.3263, 0.1088, 0.9577], ["O", 0.6542, 0.6617, 0.9168], ["O", 0.1097, 0.4239, 0.7002], ["O", 0.3528, 0.8447, 0.8172], ["O", 0.7469, 0.1886, 0.8919], ["Hf", 0.501, 0.3576, 0.6671], ["O", 0.8896, 0.6233, 0.7142], ["O", 0.6466, 0.3266, 0.6471], ["O", 0.769, 0.0302, 0.8487], ["O", 0.5931, 0.5086, 0.8657], ["O", 0.5432, 0.0909, 0.8494], ["Hf", 0.2963, 0.6683, 0.84], ["O", 0.4822, 0.0268, 0.9071], ["Si", 0.4557, 0.7884, 0.7226], ["Hf", 0.6139, 0.2781, 0.8704], ["Hf", 0.2474, 0.7743, 0.7792], ["O", 0.2102, 0.17, 0.744], ["O", 0.9544, 0.973, 0.8172], ["Hf", 0.026, 0.6577, 0.9359], ["O", 0.678, 0.8612, 0.6497], ["O", 0.7573, 0.4159, 0.8439], ["O", 0.4315, 0.2385, 0.8543], ["O", 0.1397, 0.8416, 0.9075], ["O", 0.498, 0.3584, 0.7454], ["O", 0.8201, 0.1877, 0.9571], ["O", 0.4867, 0.9992, 0.6522], ["Hf", 0.9393, 0.2102, 0.871], ["Hf", 0.9003, 0.6948, 0.7617], ["O", 0.2358, 0.4779, 0.953], ["Hf", 0.7908, 0.6193, 0.8425], ["Hf", 0.1543, 0.1296, 0.6757], ["O", 0.7856, 0.4509, 0.7591], ["O", 0.3579, 0.6656, 0.6994]]}, "structure_after_r2scan": {"lattice_angstrom": [[9.567, 5.524, 0.0], [-9.567, 5.524, 0.0], [0.0, 0.0, 46.042]], "sites_fractional": [["Ga", 0.9963, 0.5007, 0.6026], ["Ga", 0.1621, 0.8362, 0.6093], ["Ga", 0.9933, 0.0001, 0.6087], ["Ga", 0.163, 0.3298, 0.6099], ["Ga", 0.3269, 0.6638, 0.6077], ["Ga", 0.3292, 0.1661, 0.6084], ["Ga", 0.4916, 0.5038, 0.6087], ["Ga", 0.6632, 0.8348, 0.6113], ["Ga", 0.4958, 1.0, 0.612], ["Ga", 0.6621, 0.3315, 0.6076], ["Ga", 0.8332, 0.6685, 0.6108], ["Ga", 0.8255, 0.164, 0.611], ["N", 0.1619, 0.6686, 0.5945], ["N", 0.3316, 0.001, 0.5956], ["N", 0.1623, 0.1652, 0.595], ["N", 0.3248, 0.498, 0.5942], ["N", 0.4949, 0.8325, 0.5963], ["N", 0.4957, 0.3365, 0.5953], ["N", 0.6646, 0.6672, 0.5967], ["N", 0.8287, 0.0016, 0.5953], ["N", 0.6612, 0.164, 0.5955], ["N", 0.8289, 0.4994, 0.5948], ["N", 0.9966, 0.8354, 0.5952], ["N", 0.9951, 0.3314, 0.5963], ["Ga", 0.1676, 0.6686, 0.5521], ["Ga", 0.3341, 0.0004, 0.5534], ["Ga", 0.1661, 0.1661, 0.553], ["Ga", 0.3323, 0.4995, 0.5526], ["Ga", 0.5004, 0.8344, 0.5538], ["Ga", 0.499, 0.3338, 0.553], ["Ga", 0.6668, 0.6674, 0.5539], ["Ga", 0.8325, 1.0, 0.5534], ["Ga", 0.6656, 0.1652, 0.5534], ["Ga", 0.8313, 0.5004, 0.5522], ["Ga", 0.9997, 0.8339, 0.5532], ["Ga", 0.9992, 0.331, 0.5529], ["N", 0.0, 0.5, 0.5391], ["N", 0.1667, 0.8333, 0.5391], ["N", 0.0, 0.0, 0.5391], ["N", 0.1667, 0.3333, 0.5391], ["N", 0.3333, 0.6667, 0.5391], ["N", 0.3333, 0.1667, 0.5391], ["N", 0.5, 0.5, 0.5391], ["N", 0.6667, 0.8333, 0.5391], ["N", 0.5, 0.0, 0.5391], ["N", 0.6667, 0.3333, 0.5391], ["N", 0.8333, 0.6667, 0.5391], ["N", 0.8333, 0.1667, 0.5391], ["Ga", 0.0, 0.5, 0.4966], ["Ga", 0.1667, 0.8333, 0.4966], ["Ga", 0.0, 0.0, 0.4966], ["Ga", 0.1667, 0.3333, 0.4966], ["Ga", 0.3333, 0.6667, 0.4966], ["Ga", 0.3333, 0.1667, 0.4966], ["Ga", 0.5, 0.5, 0.4966], ["Ga", 0.6667, 0.8333, 0.4966], ["Ga", 0.5, 0.0, 0.4966], ["Ga", 0.6667, 0.3333, 0.4966], ["Ga", 0.8333, 0.6667, 0.4966], ["Ga", 0.8333, 0.1667, 0.4966], ["N", 0.1667, 0.6667, 0.4827], ["N", 0.3333, 1.0, 0.4827], ["N", 0.1667, 0.1667, 0.4827], ["N", 0.3333, 0.5, 0.4827], ["N", 0.5, 0.8333, 0.4827], ["N", 0.5, 0.3333, 0.4827], ["N", 0.6667, 0.6667, 0.4827], ["N", 0.8333, 1.0, 0.4827], ["N", 0.6667, 0.1667, 0.4827], ["N", 0.8333, 0.5, 0.4827], ["N", 0.0, 0.8333, 0.4827], ["N", 1.0, 0.3333, 0.4827], ["Ga", 0.1667, 0.6667, 0.4402], ["Ga", 0.3333, 1.0, 0.4402], ["Ga", 0.1667, 0.1667, 0.4402], ["Ga", 0.3333, 0.5, 0.4402], ["Ga", 0.5, 0.8333, 0.4402], ["Ga", 0.5, 0.3333, 0.4402], ["Ga", 0.6667, 0.6667, 0.4402], ["Ga", 0.8333, 1.0, 0.4402], ["Ga", 0.6667, 0.1667, 0.4402], ["Ga", 0.8333, 0.5, 0.4402], ["Ga", 0.0, 0.8333, 0.4402], ["Ga", 1.0, 0.3333, 0.4402], ["N", 0.0, 0.5, 0.4263], ["N", 0.1667, 0.8333, 0.4263], ["N", 0.0, 0.0, 0.4263], ["N", 0.1667, 0.3333, 0.4263], ["N", 0.3333, 0.6667, 0.4263], ["N", 0.3333, 0.1667, 0.4263], ["N", 0.5, 0.5, 0.4263], ["N", 0.6667, 0.8333, 0.4263], ["N", 0.5, 0.0, 0.4263], ["N", 0.6667, 0.3333, 0.4263], ["N", 0.8333, 0.6667, 0.4263], ["N", 0.8333, 0.1667, 0.4263], ["Ga", 0.0, 0.5, 0.3838], ["Ga", 0.1667, 0.8333, 0.3838], ["Ga", 0.0, 0.0, 0.3838], ["Ga", 0.1667, 0.3333, 0.3838], ["Ga", 0.3333, 0.6667, 0.3838], ["Ga", 0.3333, 0.1667, 0.3838], ["Ga", 0.5, 0.5, 0.3838], ["Ga", 0.6667, 0.8333, 0.3838], ["Ga", 0.5, 0.0, 0.3838], ["Ga", 0.6667, 0.3333, 0.3838], ["Ga", 0.8333, 0.6667, 0.3838], ["Ga", 0.8333, 0.1667, 0.3838], ["N", 0.1667, 0.6667, 0.3699], ["N", 0.3333, 1.0, 0.3699], ["N", 0.1667, 0.1667, 0.3699], ["N", 0.3333, 0.5, 0.3699], ["N", 0.5, 0.8333, 0.3699], ["N", 0.5, 0.3333, 0.3699], ["N", 0.6667, 0.6667, 0.3699], ["N", 0.8333, 1.0, 0.3699], ["N", 0.6667, 0.1667, 0.3699], ["N", 0.8333, 0.5, 0.3699], ["N", 0.0, 0.8333, 0.3699], ["N", 1.0, 0.3333, 0.3699], ["H", 0.3333, 1.0, 0.3477], ["H", 0.1667, 0.1667, 0.3477], ["H", 0.3333, 0.5, 0.3477], ["H", 0.5, 0.8333, 0.3477], ["H", 0.6667, 0.6667, 0.3477], ["H", 0.6667, 0.1667, 0.3477], ["H", 0.8333, 0.5, 0.3477], ["H", 0.0, 0.8333, 0.3477], ["H", 1.0, 0.3333, 0.3477], ["Ga", 0.9996, 0.4963, 0.0011], ["Ga", 0.1687, 0.8335, 0.0017], ["Ga", 0.0091, 0.024, 0.9994], ["Ga", 0.1726, 0.3277, 0.9985], ["Ga", 0.3419, 0.6654, 0.0021], ["Ga", 0.3366, 0.1613, 0.9981], ["Ga", 0.5083, 0.4973, 0.9999], ["Ga", 0.6749, 0.833, 0.0008], ["Ga", 0.5017, 0.0015, 0.0008], ["Ga", 0.6714, 0.3358, 0.0014], ["Ga", 0.8396, 0.6697, 0.9991], ["Ga", 0.8301, 0.1629, 0.9994], ["N", 0.1715, 0.6637, 0.0136], ["N", 0.3353, 0.9972, 0.0148], ["N", 0.1818, 0.1715, 0.0154], ["N", 0.3392, 0.4982, 0.0133], ["N", 0.5053, 0.8344, 0.0132], ["N", 0.5005, 0.3267, 0.0141], ["N", 0.673, 0.667, 0.0145], ["N", 0.8353, 0.0025, 0.0144], ["N", 0.6685, 0.1663, 0.0145], ["N", 0.8383, 0.5032, 0.015], ["N", 0.0038, 0.8445, 0.012], ["N", 0.0032, 0.3305, 0.0132], ["Ga", 0.167, 0.6659, 0.0565], ["Ga", 0.3338, 0.0009, 0.0565], ["Ga", 0.1692, 0.1674, 0.0567], ["Ga", 0.3339, 0.4986, 0.0561], ["Ga", 0.5011, 0.8342, 0.0564], ["Ga", 0.499, 0.3315, 0.0561], ["Ga", 0.6677, 0.6663, 0.0563], ["Ga", 0.834, 0.0008, 0.0565], ["Ga", 0.6673, 0.1669, 0.0565], ["Ga", 0.8336, 0.5006, 0.0567], ["Ga", 0.9996, 0.8353, 0.0554], ["Ga", 0.0004, 0.3324, 0.0558], ["N", 0.0, 0.5, 0.0703], ["N", 0.1667, 0.8333, 0.0703], ["N", 0.0, 0.0, 0.0703], ["N", 0.1667, 0.3333, 0.0703], ["N", 0.3333, 0.6667, 0.0703], ["N", 0.3333, 0.1667, 0.0703], ["N", 0.5, 0.5, 0.0703], ["N", 0.6667, 0.8333, 0.0703], ["N", 0.5, 0.0, 0.0703], ["N", 0.6667, 0.3333, 0.0703], ["N", 0.8333, 0.6667, 0.0703], ["N", 0.8333, 0.1667, 0.0703], ["Ga", 0.0, 0.5, 0.1128], ["Ga", 0.1667, 0.8333, 0.1128], ["Ga", 0.0, 0.0, 0.1128], ["Ga", 0.1667, 0.3333, 0.1128], ["Ga", 0.3333, 0.6667, 0.1128], ["Ga", 0.3333, 0.1667, 0.1128], ["Ga", 0.5, 0.5, 0.1128], ["Ga", 0.6667, 0.8333, 0.1128], ["Ga", 0.5, 0.0, 0.1128], ["Ga", 0.6667, 0.3333, 0.1128], ["Ga", 0.8333, 0.6667, 0.1128], ["Ga", 0.8333, 0.1667, 0.1128], ["N", 0.1667, 0.6667, 0.1267], ["N", 0.3333, 1.0, 0.1267], ["N", 0.1667, 0.1667, 0.1267], ["N", 0.3333, 0.5, 0.1267], ["N", 0.5, 0.8333, 0.1267], ["N", 0.5, 0.3333, 0.1267], ["N", 0.6667, 0.6667, 0.1267], ["N", 0.8333, 1.0, 0.1267], ["N", 0.6667, 0.1667, 0.1267], ["N", 0.8333, 0.5, 0.1267], ["N", 0.0, 0.8333, 0.1267], ["N", 1.0, 0.3333, 0.1267], ["Ga", 0.1667, 0.6667, 0.1692], ["Ga", 0.3333, 1.0, 0.1692], ["Ga", 0.1667, 0.1667, 0.1692], ["Ga", 0.3333, 0.5, 0.1692], ["Ga", 0.5, 0.8333, 0.1692], ["Ga", 0.5, 0.3333, 0.1692], ["Ga", 0.6667, 0.6667, 0.1692], ["Ga", 0.8333, 1.0, 0.1692], ["Ga", 0.6667, 0.1667, 0.1692], ["Ga", 0.8333, 0.5, 0.1692], ["Ga", 0.0, 0.8333, 0.1692], ["Ga", 1.0, 0.3333, 0.1692], ["N", 0.0, 0.5, 0.1831], ["N", 0.1667, 0.8333, 0.1831], ["N", 0.0, 0.0, 0.1831], ["N", 0.1667, 0.3333, 0.1831], ["N", 0.3333, 0.6667, 0.1831], ["N", 0.3333, 0.1667, 0.1831], ["N", 0.5, 0.5, 0.1831], ["N", 0.6667, 0.8333, 0.1831], ["N", 0.5, 0.0, 0.1831], ["N", 0.6667, 0.3333, 0.1831], ["N", 0.8333, 0.6667, 0.1831], ["N", 0.8333, 0.1667, 0.1831], ["Ga", 0.0, 0.5, 0.2256], ["Ga", 0.1667, 0.8333, 0.2256], ["Ga", 0.0, 0.0, 0.2256], ["Ga", 0.1667, 0.3333, 0.2256], ["Ga", 0.3333, 0.6667, 0.2256], ["Ga", 0.3333, 0.1667, 0.2256], ["Ga", 0.5, 0.5, 0.2256], ["Ga", 0.6667, 0.8333, 0.2256], ["Ga", 0.5, 0.0, 0.2256], ["Ga", 0.6667, 0.3333, 0.2256], ["Ga", 0.8333, 0.6667, 0.2256], ["Ga", 0.8333, 0.1667, 0.2256], ["N", 0.1667, 0.6667, 0.2395], ["N", 0.3333, 1.0, 0.2395], ["N", 0.1667, 0.1667, 0.2395], ["N", 0.3333, 0.5, 0.2395], ["N", 0.5, 0.8333, 0.2395], ["N", 0.5, 0.3333, 0.2395], ["N", 0.6667, 0.6667, 0.2395], ["N", 0.8333, 1.0, 0.2395], ["N", 0.6667, 0.1667, 0.2395], ["N", 0.8333, 0.5, 0.2395], ["N", 0.0, 0.8333, 0.2395], ["N", 1.0, 0.3333, 0.2395], ["H", 0.3333, 1.0, 0.2617], ["H", 0.1667, 0.1667, 0.2617], ["H", 0.3333, 0.5, 0.2617], ["H", 0.5, 0.8333, 0.2617], ["H", 0.6667, 0.6667, 0.2617], ["H", 0.6667, 0.1667, 0.2617], ["H", 0.8333, 0.5, 0.2617], ["H", 0.0, 0.8333, 0.2617], ["H", 1.0, 0.3333, 0.2617], ["O", 0.4918, 0.0181, 0.9609], ["O", 0.545, 0.2529, 0.6983], ["Si", 0.3417, 0.3122, 0.7357], ["Hf", 0.0008, 0.5114, 0.7196], ["O", 0.5957, 0.7762, 0.7206], ["O", 0.9538, 0.7279, 0.8629], ["Hf", 0.6893, 0.3584, 0.798], ["O", 0.1219, 0.6828, 0.6929], ["Hf", 0.5784, 0.9708, 0.876], ["Hf", 0.2801, 0.4844, 0.6753], ["Hf", 0.3059, 0.9689, 0.9361], ["O", 0.0395, 0.1658, 0.9704], ["Si", 0.6815, 0.6955, 0.7132], ["O", 0.6096, 0.5411, 0.6954], ["O", 0.2683, 0.19, 0.81], ["O", 0.4423, 0.6834, 0.9529], ["O", 0.8622, 0.5354, 0.9109], ["O", 0.3708, 0.5255, 0.8437], ["O", 0.4706, 0.7775, 0.8601], ["O", 0.8565, 0.6292, 0.8035], ["O", 0.9889, 0.4691, 0.9612], ["Hf", 0.6886, 0.5024, 0.9352], ["O", 0.1621, 0.6813, 0.8659], ["O", 0.2149, 0.9393, 0.7887], ["Hf", 0.3157, 0.8096, 0.6729], ["Hf", 0.0917, 0.0464, 0.7856], ["Hf", 0.0191, 0.3582, 0.798], ["O", 0.2147, 0.9421, 0.8551], ["O", 0.3235, 0.3164, 0.6973], ["O", 0.8292, 0.2973, 0.8029], ["O", 0.0451, 0.3223, 0.8399], ["O", 0.1325, 0.9582, 0.6934], ["O", 0.5988, 0.849, 0.909], ["Hf", 0.6777, 0.4304, 0.7232], ["Hf", 0.0806, 0.2739, 0.7351], ["Hf", 0.9923, 0.7636, 0.6816], ["O", 0.3293, 0.1846, 0.6487], ["O", 0.1727, 0.8343, 0.6486], ["O", 0.1684, 0.576, 0.8018], ["Hf", 0.815, 0.9905, 0.6772], ["O", 0.719, 0.0602, 0.7019], ["Hf", 0.6676, 0.1754, 0.6795], ["O", 0.3675, 0.5401, 0.9048], ["O", 0.1995, 0.6226, 0.9265], ["O", 0.0671, 0.6663, 0.7545], ["O", 0.024, 0.2934, 0.906], ["O", 0.52, 0.182, 0.7981], ["O", 0.8729, 0.6658, 0.6484], ["Si", 0.303, 0.5652, 0.9339], ["O", 0.5832, 0.4655, 0.81], ["O", 0.8053, 0.1571, 0.6507], ["O", 0.0339, 0.2, 0.7779], ["Hf", 0.5301, 0.6416, 0.8781], ["O", 0.2942, 0.6414, 0.6474], ["O", 0.4388, 0.9101, 0.7073], ["O", 0.7339, 0.7731, 0.8528], ["O", 0.1614, 0.3202, 0.6495], ["O", 0.0058, 0.1337, 0.701], ["Si", 0.6032, 0.7602, 0.9368], ["O", 0.01, 0.3939, 0.7526], ["Hf", 0.0095, 0.3012, 0.9467], ["O", 0.7107, 0.8465, 0.9619], ["O", 0.591, 0.311, 0.9126], ["O", 0.8216, 0.8137, 0.6962], ["O", 0.2835, 0.4178, 0.743], ["Si", 0.1166, 0.8, 0.8719], ["Hf", 0.4083, 0.3723, 0.8306], ["O", 0.7055, 0.6374, 0.7438], ["O", 0.8094, 0.3593, 0.7027], ["O", 0.1767, 0.8118, 0.9623], ["O", 0.5488, 0.4946, 0.9627], ["Hf", 0.6412, 0.1748, 0.935], ["Si", 0.8502, 0.9404, 0.8467], ["O", 0.9895, 0.0132, 0.6489], ["O", 0.8637, 0.645, 0.9603], ["O", 0.9581, 0.0398, 0.8723], ["O", 0.9716, 0.8859, 0.7604], ["Hf", 0.3541, 0.0502, 0.8232], ["O", 0.3884, 0.7686, 0.7551], ["O", 0.6803, 0.3359, 0.9618], ["O", 0.4516, 0.491, 0.6484], ["O", 0.3027, 0.1135, 0.9589], ["O", 0.6437, 0.6571, 0.9179], ["O", 0.1078, 0.4203, 0.7005], ["O", 0.3439, 0.8364, 0.8173], ["O", 0.7336, 0.1799, 0.8924], ["Hf", 0.4974, 0.3515, 0.6673], ["O", 0.8849, 0.6171, 0.7143], ["O", 0.6433, 0.3225, 0.6471], ["O", 0.7511, 0.0177, 0.8496], ["O", 0.5838, 0.4986, 0.8666], ["O", 0.527, 0.0803, 0.8505], ["Hf", 0.284, 0.6582, 0.8394], ["O", 0.4701, 0.0276, 0.9075], ["Si", 0.4527, 0.7851, 0.723], ["Hf", 0.5991, 0.2709, 0.8708], ["Hf", 0.2408, 0.7685, 0.7791], ["O", 0.2044, 0.1639, 0.7444], ["O", 0.9396, 0.9645, 0.8175], ["Hf", 0.0266, 0.6403, 0.9347], ["O", 0.6767, 0.8563, 0.6499], ["O", 0.7441, 0.406, 0.8442], ["O", 0.4164, 0.2288, 0.855], ["O", 0.1359, 0.8301, 0.9078], ["O", 0.4931, 0.351, 0.7455], ["O", 0.8022, 0.1729, 0.9579], ["O", 0.4854, 0.995, 0.6521], ["Hf", 0.9251, 0.2008, 0.8706], ["Hf", 0.8938, 0.6869, 0.7621], ["O", 0.2209, 0.4322, 0.9568], ["Hf", 0.7784, 0.6104, 0.8427], ["Hf", 0.1523, 0.1237, 0.6763], ["O", 0.7779, 0.4441, 0.7593], ["O", 0.3563, 0.6622, 0.6996]]}, "definitions": "The barrier for holes is the channel's valence edge less the insulator's, and that for electrons is the insulator's conduction edge less the channel's. By our own rule, the glass's valence edge passes over one filled level for every 20 anions, which in oxides usually puts it 0.2 to 0.7 eV under the highest, and with nitrogen can put it further. Its conduction edge passes over up to as many empty levels that are spread over fewer than ten atoms.", "notes_on_the_results": {"known_limit": "Against 12 measured cases on GaN and SiC, ten of this method's conduction edges were within about 0.8 eV, as often high as low. MgO's was about 3 eV too low, and that of an oxide of Al and Ti 1.5 eV too high. So a change in the barrier for electrons between insulators was no better than predicting none. "}, "run_times": ["r²SCAN and HSE06 on the channel's crystal (4 atoms): 11 s on 16 vCPUs (Intel Xeon).", "melt, quench and vibrations of the glass with PET-MAD, 6 runs (105 atoms): 2,193 to 2,435 s each on 4 vCPUs (AMD EPYC).", "r²SCAN relaxation of the glass in the DFT code, 6 runs (105 atoms): 224 to 977 s each on 16 vCPUs (AMD EPYC, Intel Xeon).", "levels of the glass in the DFT code, once with HSE06 and twice with dielectric-dependent PBE0, 6 runs (105 atoms): 405 to 776 s each on 16 vCPUs (AMD EPYC, Intel Xeon).", "melt and quench of the insulator on the channel with PET-MAD, 10 runs (282 atoms): 872 to 2,160 s each on 16 vCPUs (AMD EPYC, Intel Xeon).", "r²SCAN relaxation of the stack in the DFT code, 10 runs (372 atoms): 376 to 1,390 s each on 16 vCPUs (AMD EPYC, Intel Xeon)."]}